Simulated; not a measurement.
{"material": "amorphous Al₀.₉Ga₀.₁O₁.₅ on 4H-SiC", "family": "amorphous insulators on GaN and silicon carbide", "design": {"channel": "4H-SiC", "host": "Al", "guest": "Ga", "share": 0.1, "nitrogen": 0}, "what": "one periodic stack of amorphous Al₀.₉Ga₀.₁O₁.₅ and 4H-SiC(0001), with two interfaces", "formula": "Al41Ga5C120H24O81Si120", "method": "Quenched from the melt with the learned potential PET-MAD, and partly relaxed in r²SCAN with the channel's inner planes held. The barriers use this stack's line-up, HSE06 edges for the channel, and dielectric-dependent PBE0 edges for the vibrating glass. The channel is two mirrored halves, whose backs are capped with hydrogen and face each other across a gap.", "check_against_measurements": {"summary": "Barriers for holes were compared with 18 photoemission values from three groups, mostly of simple oxides on GaN. A change of insulator within one group's values was 0.63 eV off, against 1.03 eV for predicting no change, but among the metal oxides alone it was hardly better than predicting no change. Barriers for electrons failed the same check (1.6 eV off, no better than no change), and oxynitrides, the interface's own dipole and the other properties are unchecked.", "properties": {"barrier for holes": {"bar": "missed, with an error in a change of 0.63 eV, where 0.5 was allowed and predicting no change gives 1.03", "least_change_taken_as_resolved": "0.65 eV"}}, "failed": {"barrier for electrons": "an error in a change of 1.63 eV, against a bar of 0.50 and 1.60 for predicting no change"}}, "caveats": ["The hybrid's gaps of these glasses can miss those of real films by about 2 eV either way. Silica's is 9.9 eV against a measured 8.9 (Afanas'ev and Stesmans, 2000), and MgO's barriers on GaN are 2.3 eV for holes and 0.1 for electrons, against a measured 1.2 and 2.8 (Supardan and colleagues, 2019)."], "caution": "Some of these results are doubtful; see the notes after them.", "against_photoemission": "This very pair wasn't compared. In the check's Al₂O₃ on 4H-SiC, the insulator's conduction edge over the channel's valence edge is 0.82 eV below one group's measured value, and the barrier for holes is 0.71 eV above one group's measured value. This design may miss by another amount.", "quench_ps": 14.1, "barriers_ev": {"electrons": -0.08, "holes": 3.739}, "r2scan_gap_at_one_k_point_ev": 2.582, "largest_force_left_ev_angstrom": 0.05, "structure_from_learned_potential": {"lattice_angstrom": [[9.228, 5.328, 0.0], [-9.228, 5.328, 0.0], [0.0, 0.0, 44.575]], "sites_fractional": [["Si", 0.0005, 0.5006, 0.6152], ["Si", 0.1682, 0.8372, 0.6133], ["Si", 0.0027, 0.001, 0.614], ["Si", 0.1665, 0.3334, 0.6158], ["Si", 0.3319, 0.6659, 0.6132], ["Si", 0.3359, 0.1706, 0.6143], ["Si", 0.5043, 0.5042, 0.6166], ["Si", 0.6639, 0.8334, 0.6162], ["Si", 0.4952, 0.9998, 0.6142], ["Si", 0.6662, 0.3357, 0.6149], ["Si", 0.8378, 0.6752, 0.6154], ["Si", 0.8379, 0.1644, 0.6177], ["C", 0.1665, 0.6678, 0.6006], ["C", 0.3341, 0.003, 0.5995], ["C", 0.1675, 0.1696, 0.6009], ["C", 0.3338, 0.4995, 0.6015], ["C", 0.4985, 0.8342, 0.6006], ["C", 0.5011, 0.3375, 0.6006], ["C", 0.6678, 0.6697, 0.6015], ["C", 0.833, 0.9984, 0.6016], ["C", 0.6686, 0.1658, 0.6028], ["C", 0.835, 0.5037, 0.6017], ["C", 0.0032, 0.8368, 0.5995], ["C", 0.9999, 0.333, 0.6015], ["Si", 0.1664, 0.6667, 0.5581], ["Si", 0.3336, 0.0006, 0.5578], ["Si", 0.1667, 0.1674, 0.5584], ["Si", 0.3334, 0.4994, 0.5586], ["Si", 0.4999, 0.8335, 0.5582], ["Si", 0.5002, 0.3345, 0.5585], ["Si", 0.6668, 0.6672, 0.5589], ["Si", 0.8329, 0.9995, 0.5589], ["Si", 0.6674, 0.1663, 0.5592], ["Si", 0.8336, 0.5008, 0.5589], ["Si", 0.0002, 0.8339, 0.5578], ["Si", 0.9996, 0.3327, 0.5589], ["C", 0.1667, 0.5, 0.5443], ["C", 0.3333, 0.8333, 0.5443], ["C", 0.1667, 1.0, 0.5443], ["C", 0.3333, 0.3333, 0.5443], ["C", 0.5, 0.6667, 0.5443], ["C", 0.5, 0.1667, 0.5443], ["C", 0.6667, 0.5, 0.5443], ["C", 0.8333, 0.8333, 0.5443], ["C", 0.6667, 1.0, 0.5443], ["C", 0.8333, 0.3333, 0.5443], ["C", 0.0, 0.6667, 0.5443], ["C", 0.0, 0.1667, 0.5443], ["Si", 0.1667, 0.5, 0.5018], ["Si", 0.3333, 0.8333, 0.5018], ["Si", 0.1667, 1.0, 0.5018], ["Si", 0.3333, 0.3333, 0.5018], ["Si", 0.5, 0.6667, 0.5018], ["Si", 0.5, 0.1667, 0.5018], ["Si", 0.6667, 0.5, 0.5018], ["Si", 0.8333, 0.8333, 0.5018], ["Si", 0.6667, 1.0, 0.5018], ["Si", 0.8333, 0.3333, 0.5018], ["Si", 0.0, 0.6667, 0.5018], ["Si", 0.0, 0.1667, 0.5018], ["C", 0.1667, 0.6667, 0.4877], ["C", 0.3333, 0.0, 0.4877], ["C", 0.1667, 0.1667, 0.4877], ["C", 0.3333, 0.5, 0.4877], ["C", 0.5, 0.8333, 0.4877], ["C", 0.5, 0.3333, 0.4877], ["C", 0.6667, 0.6667, 0.4877], ["C", 0.8333, 0.0, 0.4877], ["C", 0.6667, 0.1667, 0.4877], ["C", 0.8333, 0.5, 0.4877], ["C", 0.0, 0.8333, 0.4877], ["C", 0.0, 0.3333, 0.4877], ["Si", 0.1667, 0.6667, 0.4453], ["Si", 0.3333, 0.0, 0.4453], ["Si", 0.1667, 0.1667, 0.4453], ["Si", 0.3333, 0.5, 0.4453], ["Si", 0.5, 0.8333, 0.4453], ["Si", 0.5, 0.3333, 0.4453], ["Si", 0.6667, 0.6667, 0.4453], ["Si", 0.8333, 0.0, 0.4453], ["Si", 0.6667, 0.1667, 0.4453], ["Si", 0.8333, 0.5, 0.4453], ["Si", 0.0, 0.8333, 0.4453], ["Si", 0.0, 0.3333, 0.4453], ["C", 1.0, 0.5, 0.4313], ["C", 0.1667, 0.8333, 0.4313], ["C", 0.0, 0.0, 0.4313], ["C", 0.1667, 0.3333, 0.4313], ["C", 0.3333, 0.6667, 0.4313], ["C", 0.3333, 0.1667, 0.4313], ["C", 0.5, 0.5, 0.4313], ["C", 0.6667, 0.8333, 0.4313], ["C", 0.5, 1.0, 0.4313], ["C", 0.6667, 0.3333, 0.4313], ["C", 0.8333, 0.6667, 0.4313], ["C", 0.8333, 0.1667, 0.4313], ["Si", 1.0, 0.5, 0.3888], ["Si", 0.1667, 0.8333, 0.3888], ["Si", 0.0, 0.0, 0.3888], ["Si", 0.1667, 0.3333, 0.3888], ["Si", 0.3333, 0.6667, 0.3888], ["Si", 0.3333, 0.1667, 0.3888], ["Si", 0.5, 0.5, 0.3888], ["Si", 0.6667, 0.8333, 0.3888], ["Si", 0.5, 1.0, 0.3888], ["Si", 0.6667, 0.3333, 0.3888], ["Si", 0.8333, 0.6667, 0.3888], ["Si", 0.8333, 0.1667, 0.3888], ["C", 0.1667, 0.6667, 0.3747], ["C", 0.3333, 0.0, 0.3747], ["C", 0.1667, 0.1667, 0.3747], ["C", 0.3333, 0.5, 0.3747], ["C", 0.5, 0.8333, 0.3747], ["C", 0.5, 0.3333, 0.3747], ["C", 0.6667, 0.6667, 0.3747], ["C", 0.8333, 0.0, 0.3747], ["C", 0.6667, 0.1667, 0.3747], ["C", 0.8333, 0.5, 0.3747], ["C", 0.0, 0.8333, 0.3747], ["C", 0.0, 0.3333, 0.3747], ["H", 0.1667, 0.6667, 0.3507], ["H", 0.3333, 0.0, 0.3507], ["H", 0.1667, 0.1667, 0.3507], ["H", 0.3333, 0.5, 0.3507], ["H", 0.5, 0.8333, 0.3507], ["H", 0.5, 0.3333, 0.3507], ["H", 0.6667, 0.6667, 0.3507], ["H", 0.8333, 0.0, 0.3507], ["H", 0.6667, 0.1667, 0.3507], ["H", 0.8333, 0.5, 0.3507], ["H", 0.0, 0.8333, 0.3507], ["H", 0.0, 0.3333, 0.3507], ["Si", 0.0, 0.5031, 1.0], ["Si", 0.1627, 0.8309, 0.9999], ["Si", 0.0026, 0.0084, 0.0001], ["Si", 0.1669, 0.3364, 0.0008], ["Si", 0.3339, 0.6684, 0.9991], ["Si", 0.3337, 0.1693, 0.0001], ["Si", 0.4961, 0.4997, 0.0026], ["Si", 0.6722, 0.8337, 0.0008], ["Si", 0.4987, 0.9998, 0.9984], ["Si", 0.669, 0.3338, 0.9982], ["Si", 0.8292, 0.6643, 0.9995], ["Si", 0.8386, 0.1716, 1.0], ["C", 0.1668, 0.6677, 0.0142], ["C", 0.3313, 0.9989, 0.0132], ["C", 0.1678, 0.1692, 0.0148], ["C", 0.3317, 0.5027, 0.0149], ["C", 0.5029, 0.8349, 0.0129], ["C", 0.5027, 0.3339, 0.0139], ["C", 0.6666, 0.6657, 0.015], ["C", 0.8347, 0.0034, 0.0143], ["C", 0.6668, 0.1667, 0.0126], ["C", 0.8323, 0.501, 0.0138], ["C", 0.9968, 0.8346, 0.0125], ["C", 0.0006, 0.3376, 0.0148], ["Si", 0.1668, 0.6665, 0.0564], ["Si", 0.3329, 0.9995, 0.056], ["Si", 0.1667, 0.1669, 0.0567], ["Si", 0.3326, 0.5007, 0.0568], ["Si", 0.5005, 0.8338, 0.0559], ["Si", 0.501, 0.3332, 0.0564], ["Si", 0.667, 0.6664, 0.057], ["Si", 0.8335, 0.0009, 0.0566], ["Si", 0.6665, 0.1666, 0.0558], ["Si", 0.8327, 0.5, 0.0563], ["Si", 0.9994, 0.8335, 0.056], ["Si", 0.0001, 0.3343, 0.0566], ["C", 0.1667, 0.5, 0.0705], ["C", 0.3333, 0.8333, 0.0705], ["C", 0.1667, 1.0, 0.0705], ["C", 0.3333, 0.3333, 0.0705], ["C", 0.5, 0.6667, 0.0705], ["C", 0.5, 0.1667, 0.0705], ["C", 0.6667, 0.5, 0.0705], ["C", 0.8333, 0.8333, 0.0705], ["C", 0.6667, 1.0, 0.0705], ["C", 0.8333, 0.3333, 0.0705], ["C", 0.0, 0.6667, 0.0705], ["C", 0.0, 0.1667, 0.0705], ["Si", 0.1667, 0.5, 0.113], ["Si", 0.3333, 0.8333, 0.113], ["Si", 0.1667, 1.0, 0.113], ["Si", 0.3333, 0.3333, 0.113], ["Si", 0.5, 0.6667, 0.113], ["Si", 0.5, 0.1667, 0.113], ["Si", 0.6667, 0.5, 0.113], ["Si", 0.8333, 0.8333, 0.113], ["Si", 0.6667, 1.0, 0.113], ["Si", 0.8333, 0.3333, 0.113], ["Si", 0.0, 0.6667, 0.113], ["Si", 0.0, 0.1667, 0.113], ["C", 0.1667, 0.6667, 0.1271], ["C", 0.3333, 0.0, 0.1271], ["C", 0.1667, 0.1667, 0.1271], ["C", 0.3333, 0.5, 0.1271], ["C", 0.5, 0.8333, 0.1271], ["C", 0.5, 0.3333, 0.1271], ["C", 0.6667, 0.6667, 0.1271], ["C", 0.8333, 0.0, 0.1271], ["C", 0.6667, 0.1667, 0.1271], ["C", 0.8333, 0.5, 0.1271], ["C", 0.0, 0.8333, 0.1271], ["C", 0.0, 0.3333, 0.1271], ["Si", 0.1667, 0.6667, 0.1695], ["Si", 0.3333, 0.0, 0.1695], ["Si", 0.1667, 0.1667, 0.1695], ["Si", 0.3333, 0.5, 0.1695], ["Si", 0.5, 0.8333, 0.1695], ["Si", 0.5, 0.3333, 0.1695], ["Si", 0.6667, 0.6667, 0.1695], ["Si", 0.8333, 0.0, 0.1695], ["Si", 0.6667, 0.1667, 0.1695], ["Si", 0.8333, 0.5, 0.1695], ["Si", 0.0, 0.8333, 0.1695], ["Si", 0.0, 0.3333, 0.1695], ["C", 1.0, 0.5, 0.1835], ["C", 0.1667, 0.8333, 0.1835], ["C", 0.0, 0.0, 0.1835], ["C", 0.1667, 0.3333, 0.1835], ["C", 0.3333, 0.6667, 0.1835], ["C", 0.3333, 0.1667, 0.1835], ["C", 0.5, 0.5, 0.1835], ["C", 0.6667, 0.8333, 0.1835], ["C", 0.5, 1.0, 0.1835], ["C", 0.6667, 0.3333, 0.1835], ["C", 0.8333, 0.6667, 0.1835], ["C", 0.8333, 0.1667, 0.1835], ["Si", 1.0, 0.5, 0.2259], ["Si", 0.1667, 0.8333, 0.2259], ["Si", 0.0, 0.0, 0.2259], ["Si", 0.1667, 0.3333, 0.2259], ["Si", 0.3333, 0.6667, 0.2259], ["Si", 0.3333, 0.1667, 0.2259], ["Si", 0.5, 0.5, 0.2259], ["Si", 0.6667, 0.8333, 0.2259], ["Si", 0.5, 1.0, 0.2259], ["Si", 0.6667, 0.3333, 0.2259], ["Si", 0.8333, 0.6667, 0.2259], ["Si", 0.8333, 0.1667, 0.2259], ["C", 0.1667, 0.6667, 0.2401], ["C", 0.3333, 0.0, 0.2401], ["C", 0.1667, 0.1667, 0.2401], ["C", 0.3333, 0.5, 0.2401], ["C", 0.5, 0.8333, 0.2401], ["C", 0.5, 0.3333, 0.2401], ["C", 0.6667, 0.6667, 0.2401], ["C", 0.8333, 0.0, 0.2401], ["C", 0.6667, 0.1667, 0.2401], ["C", 0.8333, 0.5, 0.2401], ["C", 0.0, 0.8333, 0.2401], ["C", 0.0, 0.3333, 0.2401], ["H", 0.1667, 0.6667, 0.2641], ["H", 0.3333, 0.0, 0.2641], ["H", 0.1667, 0.1667, 0.2641], ["H", 0.3333, 0.5, 0.2641], ["H", 0.5, 0.8333, 0.2641], ["H", 0.5, 0.3333, 0.2641], ["H", 0.6667, 0.6667, 0.2641], ["H", 0.8333, 0.0, 0.2641], ["H", 0.6667, 0.1667, 0.2641], ["H", 0.8333, 0.5, 0.2641], ["H", 0.0, 0.8333, 0.2641], ["H", 0.0, 0.3333, 0.2641], ["Al", 0.2138, 0.7948, 0.8812], ["O", 0.6462, 0.5895, 0.784], ["O", 0.9342, 0.7185, 0.8134], ["O", 0.9816, 0.3189, 0.9149], ["O", 0.3333, 0.6813, 0.9627], ["O", 0.7966, 0.3472, 0.7004], ["Al", 0.7318, 0.9686, 0.7906], ["Al", 0.3248, 0.0196, 0.6715], ["O", 0.3857, 0.386, 0.8581], ["Al", 0.0946, 0.9796, 0.7317], ["Al", 0.8467, 0.4199, 0.7722], ["O", 0.0657, 0.2615, 0.8058], ["O", 0.7536, 0.1406, 0.807], ["Ga", 0.6572, 0.3786, 0.9161], ["O", 0.1333, 0.6748, 0.9141], ["O", 0.8942, 0.3122, 0.7511], ["O", 0.2507, 0.9984, 0.7527], ["Al", 0.0161, 0.9612, 0.8882], ["Al", 0.2673, 0.9436, 0.8277], ["O", 0.8642, 0.1924, 0.9634], ["Al", 0.2194, 0.2834, 0.8759], ["O", 0.3761, 0.533, 0.7021], ["Al", 0.5291, 0.8846, 0.8507], ["Al", 0.3704, 0.5376, 0.8532], ["Al", 0.0421, 0.4575, 0.8841], ["Ga", 0.5851, 0.14, 0.7932], ["O", 0.1348, 0.8915, 0.8594], ["Al", 0.0154, 0.8425, 0.6723], ["O", 0.1366, 0.018, 0.8076], ["O", 0.3653, 0.9031, 0.9105], ["O", 0.0136, 0.0035, 0.6514], ["Al", 0.5539, 0.5736, 0.69], ["O", 0.3704, 0.734, 0.7565], ["O", 0.2094, 0.7724, 0.8072], ["O", 0.6888, 0.3309, 0.9609], ["Al", 0.2935, 0.1453, 0.7806], ["O", 0.1648, 0.3345, 0.6537], ["Al", 0.2814, 0.7844, 0.9416], ["O", 0.4623, 0.9743, 0.6519], ["O", 0.4053, 0.0926, 0.808], ["O", 0.654, 0.8538, 0.7593], ["O", 0.4339, 0.8104, 0.705], ["O", 0.4571, 0.2582, 0.7555], ["O", 0.4815, 0.9901, 0.9616], ["O", 0.5093, 0.5157, 0.6529], ["O", 0.1709, 0.8532, 0.6503], ["O", 0.8549, 0.4818, 0.9141], ["Al", 0.2349, 0.5012, 0.6737], ["Al", 0.246, 0.4038, 0.7935], ["Al", 0.9798, 0.6676, 0.9364], ["O", 0.3671, 0.8857, 0.854], ["Ga", 0.3869, 0.3097, 0.9344], ["O", 0.7001, 0.723, 0.7114], ["Al", 0.7968, 0.9078, 0.7304], ["O", 0.8635, 0.9382, 0.8099], ["Al", 0.8278, 0.1486, 0.8915], ["O", 0.5371, 0.047, 0.7555], ["O", 0.2022, 0.4518, 0.8742], ["O", 0.2114, 0.2459, 0.915], ["O", 0.8193, 0.6589, 0.9607], ["O", 0.8903, 0.08, 0.7628], ["O", 0.9545, 0.681, 0.6998], ["O", 0.1475, 0.8058, 0.9628], ["O", 0.9963, 0.0264, 0.9632], ["Al", 0.0468, 0.208, 0.9385], ["O", 0.6938, 0.9794, 0.8712], ["O", 0.3379, 0.177, 0.9642], ["Al", 0.6989, 0.8112, 0.8779], ["O", 0.1746, 0.9628, 0.6974], ["O", 0.8604, 0.7092, 0.6509], ["O", 0.8603, 0.1548, 0.654], ["O", 0.7119, 0.02, 0.7151], ["Al", 0.511, 0.0711, 0.9254], ["O", 0.082, 0.6148, 0.8601], ["Al", 0.7934, 0.6244, 0.7202], ["O", 0.4911, 0.5052, 0.9662], ["Al", 0.2909, 0.5928, 0.7297], ["O", 0.8648, 0.8399, 0.8643], ["O", 0.545, 0.8851, 0.811], ["O", 0.8502, 0.5689, 0.7546], ["Al", 0.8592, 0.8935, 0.9382], ["O", 0.3186, 0.5644, 0.8156], ["O", 0.1647, 0.3336, 0.9649], ["Al", 0.6228, 0.3154, 0.6874], ["O", 0.3351, 0.6647, 0.6512], ["O", 0.7017, 0.1704, 0.9148], ["O", 0.6613, 0.3373, 0.6505], ["O", 0.1414, 0.1536, 0.7572], ["O", 0.5174, 0.7148, 0.8621], ["O", 0.2016, 0.4368, 0.7568], ["Al", 0.5447, 0.4038, 0.7819], ["O", 0.0007, 0.2412, 0.7077], ["Al", 0.017, 0.0777, 0.7895], ["Al", 0.9828, 0.1233, 0.676], ["Ga", 0.9714, 0.5226, 0.6891], ["O", 0.6368, 0.8325, 0.6526], ["O", 0.6305, 0.4678, 0.705], ["O", 0.4752, 0.1408, 0.6989], ["Ga", 0.3611, 0.7389, 0.7965], ["O", 0.5602, 0.4786, 0.9175], ["O", 0.9078, 0.2908, 0.8612], ["O", 0.9186, 0.8409, 0.7523], ["Al", 0.8326, 0.6964, 0.7796], ["O", 0.0223, 0.5032, 0.6515], ["O", 0.959, 0.4596, 0.8058], ["O", 0.9862, 0.8411, 0.9191], ["O", 0.6739, 0.3406, 0.7907], ["O", 0.9557, 0.984, 0.7057], ["O", 0.3401, 0.1632, 0.6503], ["Al", 0.4244, 0.1021, 0.7365], ["O", 0.0878, 0.1109, 0.8638], ["O", 0.1457, 0.5441, 0.7036], ["O", 0.4806, 0.2116, 0.9131], ["O", 0.9143, 0.0493, 0.9118], ["O", 0.6977, 0.8184, 0.9646], ["O", 0.7048, 0.7639, 0.9144], ["Al", 0.9792, 0.8908, 0.8323], ["Al", 0.9217, 0.2854, 0.8217], ["Al", 0.4856, 0.8322, 0.6679], ["O", 0.9836, 0.5059, 0.963], ["Al", 0.8213, 0.2097, 0.716], ["O", 0.3612, 0.3324, 0.7963], ["Al", 0.6316, 0.6317, 0.943], ["Al", 0.8556, 0.3357, 0.942], ["Al", 0.5393, 0.895, 0.7369], ["Al", 0.0409, 0.6355, 0.8228], ["Al", 0.0415, 0.2606, 0.7472]]}, "structure_after_r2scan": {"lattice_angstrom": [[9.228, 5.328, 0.0], [-9.228, 5.328, 0.0], [0.0, 0.0, 44.575]], "sites_fractional": [["Si", 0.0005, 0.4984, 0.615], ["Si", 0.1676, 0.834, 0.6127], ["Si", 0.0031, 0.9983, 0.6136], ["Si", 0.1683, 0.3333, 0.6153], ["Si", 0.3326, 0.6639, 0.6128], ["Si", 0.3355, 0.1677, 0.6144], ["Si", 0.5043, 0.5018, 0.6162], ["Si", 0.6646, 0.8321, 0.6156], ["Si", 0.4954, 0.9976, 0.6134], ["Si", 0.6665, 0.333, 0.615], ["Si", 0.8374, 0.6719, 0.6154], ["Si", 0.8385, 0.1618, 0.6176], ["C", 0.1667, 0.6656, 0.6004], ["C", 0.3336, 0.0007, 0.5992], ["C", 0.1679, 0.1677, 0.601], ["C", 0.3354, 0.4988, 0.6009], ["C", 0.4989, 0.8324, 0.6002], ["C", 0.5011, 0.3348, 0.6008], ["C", 0.6682, 0.6678, 0.6015], ["C", 0.8339, 0.9967, 0.6013], ["C", 0.6691, 0.164, 0.6028], ["C", 0.8345, 0.5011, 0.6017], ["C", 0.0025, 0.834, 0.5993], ["C", 0.9998, 0.331, 0.6015], ["Si", 0.1664, 0.6663, 0.5581], ["Si", 0.3334, 0.0003, 0.5577], ["Si", 0.1669, 0.1671, 0.5585], ["Si", 0.3338, 0.4993, 0.5585], ["Si", 0.4998, 0.8331, 0.558], ["Si", 0.5001, 0.334, 0.5586], ["Si", 0.6669, 0.6668, 0.5589], ["Si", 0.8332, 0.9992, 0.5587], ["Si", 0.6676, 0.1661, 0.5591], ["Si", 0.8335, 0.5003, 0.5589], ["Si", 0.0001, 0.8334, 0.5578], ["Si", 0.9994, 0.3323, 0.5589], ["C", 0.1667, 0.5, 0.5443], ["C", 0.3333, 0.8333, 0.5443], ["C", 0.1667, 1.0, 0.5443], ["C", 0.3333, 0.3333, 0.5443], ["C", 0.5, 0.6667, 0.5443], ["C", 0.5, 0.1667, 0.5443], ["C", 0.6667, 0.5, 0.5443], ["C", 0.8333, 0.8333, 0.5443], ["C", 0.6667, 1.0, 0.5443], ["C", 0.8333, 0.3333, 0.5443], ["C", 0.0, 0.6667, 0.5443], ["C", 0.0, 0.1667, 0.5443], ["Si", 0.1667, 0.5, 0.5018], ["Si", 0.3333, 0.8333, 0.5018], ["Si", 0.1667, 1.0, 0.5018], ["Si", 0.3333, 0.3333, 0.5018], ["Si", 0.5, 0.6667, 0.5018], ["Si", 0.5, 0.1667, 0.5018], ["Si", 0.6667, 0.5, 0.5018], ["Si", 0.8333, 0.8333, 0.5018], ["Si", 0.6667, 1.0, 0.5018], ["Si", 0.8333, 0.3333, 0.5018], ["Si", 0.0, 0.6667, 0.5018], ["Si", 0.0, 0.1667, 0.5018], ["C", 0.1667, 0.6667, 0.4877], ["C", 0.3333, 0.0, 0.4877], ["C", 0.1667, 0.1667, 0.4877], ["C", 0.3333, 0.5, 0.4877], ["C", 0.5, 0.8333, 0.4877], ["C", 0.5, 0.3333, 0.4877], ["C", 0.6667, 0.6667, 0.4877], ["C", 0.8333, 0.0, 0.4877], ["C", 0.6667, 0.1667, 0.4877], ["C", 0.8333, 0.5, 0.4877], ["C", 0.0, 0.8333, 0.4877], ["C", 0.0, 0.3333, 0.4877], ["Si", 0.1667, 0.6667, 0.4453], ["Si", 0.3333, 0.0, 0.4453], ["Si", 0.1667, 0.1667, 0.4453], ["Si", 0.3333, 0.5, 0.4453], ["Si", 0.5, 0.8333, 0.4453], ["Si", 0.5, 0.3333, 0.4453], ["Si", 0.6667, 0.6667, 0.4453], ["Si", 0.8333, 0.0, 0.4453], ["Si", 0.6667, 0.1667, 0.4453], ["Si", 0.8333, 0.5, 0.4453], ["Si", 0.0, 0.8333, 0.4453], ["Si", 0.0, 0.3333, 0.4453], ["C", 1.0, 0.5, 0.4313], ["C", 0.1667, 0.8333, 0.4313], ["C", 0.0, 0.0, 0.4313], ["C", 0.1667, 0.3333, 0.4313], ["C", 0.3333, 0.6667, 0.4313], ["C", 0.3333, 0.1667, 0.4313], ["C", 0.5, 0.5, 0.4313], ["C", 0.6667, 0.8333, 0.4313], ["C", 0.5, 1.0, 0.4313], ["C", 0.6667, 0.3333, 0.4313], ["C", 0.8333, 0.6667, 0.4313], ["C", 0.8333, 0.1667, 0.4313], ["Si", 1.0, 0.5, 0.3888], ["Si", 0.1667, 0.8333, 0.3888], ["Si", 0.0, 0.0, 0.3888], ["Si", 0.1667, 0.3333, 0.3888], ["Si", 0.3333, 0.6667, 0.3888], ["Si", 0.3333, 0.1667, 0.3888], ["Si", 0.5, 0.5, 0.3888], ["Si", 0.6667, 0.8333, 0.3888], ["Si", 0.5, 1.0, 0.3888], ["Si", 0.6667, 0.3333, 0.3888], ["Si", 0.8333, 0.6667, 0.3888], ["Si", 0.8333, 0.1667, 0.3888], ["C", 0.1667, 0.6667, 0.3747], ["C", 0.3333, 0.0, 0.3747], ["C", 0.1667, 0.1667, 0.3747], ["C", 0.3333, 0.5, 0.3747], ["C", 0.5, 0.8333, 0.3747], ["C", 0.5, 0.3333, 0.3747], ["C", 0.6667, 0.6667, 0.3747], ["C", 0.8333, 0.0, 0.3747], ["C", 0.6667, 0.1667, 0.3747], ["C", 0.8333, 0.5, 0.3747], ["C", 0.0, 0.8333, 0.3747], ["C", 0.0, 0.3333, 0.3747], ["H", 0.1667, 0.6667, 0.3507], ["H", 0.3333, 0.0, 0.3507], ["H", 0.1667, 0.1667, 0.3507], ["H", 0.3333, 0.5, 0.3507], ["H", 0.5, 0.8333, 0.3507], ["H", 0.5, 0.3333, 0.3507], ["H", 0.6667, 0.6667, 0.3507], ["H", 0.8333, 0.0, 0.3507], ["H", 0.6667, 0.1667, 0.3507], ["H", 0.8333, 0.5, 0.3507], ["H", 0.0, 0.8333, 0.3507], ["H", 0.0, 0.3333, 0.3507], ["Si", 0.9991, 0.5023, 0.0001], ["Si", 0.1618, 0.8304, 0.0001], ["Si", 0.0014, 0.0073, 0.0003], ["Si", 0.166, 0.3355, 0.0008], ["Si", 0.3322, 0.6676, 0.9989], ["Si", 0.3324, 0.168, 0.0005], ["Si", 0.4944, 0.4985, 0.0029], ["Si", 0.6698, 0.8327, 0.0009], ["Si", 0.4961, 0.9982, 0.9983], ["Si", 0.6677, 0.3325, 0.9984], ["Si", 0.8281, 0.6639, 1.0], ["Si", 0.8375, 0.1707, 0.9997], ["C", 0.1656, 0.6669, 0.0143], ["C", 0.3303, 0.9982, 0.0134], ["C", 0.1668, 0.1685, 0.0148], ["C", 0.3303, 0.5019, 0.0148], ["C", 0.5014, 0.8343, 0.0128], ["C", 0.5017, 0.3333, 0.014], ["C", 0.665, 0.6649, 0.0151], ["C", 0.8334, 0.0026, 0.0141], ["C", 0.6654, 0.1651, 0.0123], ["C", 0.8313, 0.5002, 0.0137], ["C", 0.9961, 0.8343, 0.0126], ["C", 0.9996, 0.3366, 0.0146], ["Si", 0.1665, 0.6662, 0.0564], ["Si", 0.3327, 0.9993, 0.0561], ["Si", 0.1664, 0.1667, 0.0567], ["Si", 0.3321, 0.5005, 0.0568], ["Si", 0.5002, 0.8336, 0.0559], ["Si", 0.5009, 0.3331, 0.0564], ["Si", 0.6667, 0.6662, 0.057], ["Si", 0.8332, 0.0009, 0.0565], ["Si", 0.6662, 0.1661, 0.0557], ["Si", 0.8325, 0.4998, 0.0563], ["Si", 0.9992, 0.8334, 0.0561], ["Si", 0.0, 0.3342, 0.0566], ["C", 0.1667, 0.5, 0.0705], ["C", 0.3333, 0.8333, 0.0705], ["C", 0.1667, 1.0, 0.0705], ["C", 0.3333, 0.3333, 0.0705], ["C", 0.5, 0.6667, 0.0705], ["C", 0.5, 0.1667, 0.0705], ["C", 0.6667, 0.5, 0.0705], ["C", 0.8333, 0.8333, 0.0705], ["C", 0.6667, 1.0, 0.0705], ["C", 0.8333, 0.3333, 0.0705], ["C", 0.0, 0.6667, 0.0705], ["C", 0.0, 0.1667, 0.0705], ["Si", 0.1667, 0.5, 0.113], ["Si", 0.3333, 0.8333, 0.113], ["Si", 0.1667, 1.0, 0.113], ["Si", 0.3333, 0.3333, 0.113], ["Si", 0.5, 0.6667, 0.113], ["Si", 0.5, 0.1667, 0.113], ["Si", 0.6667, 0.5, 0.113], ["Si", 0.8333, 0.8333, 0.113], ["Si", 0.6667, 1.0, 0.113], ["Si", 0.8333, 0.3333, 0.113], ["Si", 0.0, 0.6667, 0.113], ["Si", 0.0, 0.1667, 0.113], ["C", 0.1667, 0.6667, 0.1271], ["C", 0.3333, 0.0, 0.1271], ["C", 0.1667, 0.1667, 0.1271], ["C", 0.3333, 0.5, 0.1271], ["C", 0.5, 0.8333, 0.1271], ["C", 0.5, 0.3333, 0.1271], ["C", 0.6667, 0.6667, 0.1271], ["C", 0.8333, 0.0, 0.1271], ["C", 0.6667, 0.1667, 0.1271], ["C", 0.8333, 0.5, 0.1271], ["C", 0.0, 0.8333, 0.1271], ["C", 0.0, 0.3333, 0.1271], ["Si", 0.1667, 0.6667, 0.1695], ["Si", 0.3333, 0.0, 0.1695], ["Si", 0.1667, 0.1667, 0.1695], ["Si", 0.3333, 0.5, 0.1695], ["Si", 0.5, 0.8333, 0.1695], ["Si", 0.5, 0.3333, 0.1695], ["Si", 0.6667, 0.6667, 0.1695], ["Si", 0.8333, 0.0, 0.1695], ["Si", 0.6667, 0.1667, 0.1695], ["Si", 0.8333, 0.5, 0.1695], ["Si", 0.0, 0.8333, 0.1695], ["Si", 0.0, 0.3333, 0.1695], ["C", 1.0, 0.5, 0.1835], ["C", 0.1667, 0.8333, 0.1835], ["C", 0.0, 0.0, 0.1835], ["C", 0.1667, 0.3333, 0.1835], ["C", 0.3333, 0.6667, 0.1835], ["C", 0.3333, 0.1667, 0.1835], ["C", 0.5, 0.5, 0.1835], ["C", 0.6667, 0.8333, 0.1835], ["C", 0.5, 1.0, 0.1835], ["C", 0.6667, 0.3333, 0.1835], ["C", 0.8333, 0.6667, 0.1835], ["C", 0.8333, 0.1667, 0.1835], ["Si", 1.0, 0.5, 0.2259], ["Si", 0.1667, 0.8333, 0.2259], ["Si", 0.0, 0.0, 0.2259], ["Si", 0.1667, 0.3333, 0.2259], ["Si", 0.3333, 0.6667, 0.2259], ["Si", 0.3333, 0.1667, 0.2259], ["Si", 0.5, 0.5, 0.2259], ["Si", 0.6667, 0.8333, 0.2259], ["Si", 0.5, 1.0, 0.2259], ["Si", 0.6667, 0.3333, 0.2259], ["Si", 0.8333, 0.6667, 0.2259], ["Si", 0.8333, 0.1667, 0.2259], ["C", 0.1667, 0.6667, 0.2401], ["C", 0.3333, 0.0, 0.2401], ["C", 0.1667, 0.1667, 0.2401], ["C", 0.3333, 0.5, 0.2401], ["C", 0.5, 0.8333, 0.2401], ["C", 0.5, 0.3333, 0.2401], ["C", 0.6667, 0.6667, 0.2401], ["C", 0.8333, 0.0, 0.2401], ["C", 0.6667, 0.1667, 0.2401], ["C", 0.8333, 0.5, 0.2401], ["C", 0.0, 0.8333, 0.2401], ["C", 0.0, 0.3333, 0.2401], ["H", 0.1667, 0.6667, 0.2641], ["H", 0.3333, 0.0, 0.2641], ["H", 0.1667, 0.1667, 0.2641], ["H", 0.3333, 0.5, 0.2641], ["H", 0.5, 0.8333, 0.2641], ["H", 0.5, 0.3333, 0.2641], ["H", 0.6667, 0.6667, 0.2641], ["H", 0.8333, 0.0, 0.2641], ["H", 0.6667, 0.1667, 0.2641], ["H", 0.8333, 0.5, 0.2641], ["H", 0.0, 0.8333, 0.2641], ["H", 0.0, 0.3333, 0.2641], ["Al", 0.2096, 0.7748, 0.881], ["O", 0.6359, 0.5531, 0.7827], ["O", 0.9234, 0.679, 0.8139], ["O", 0.9795, 0.312, 0.9143], ["O", 0.3301, 0.6799, 0.9626], ["O", 0.7948, 0.3278, 0.7003], ["Al", 0.7227, 0.932, 0.7904], ["Al", 0.3238, 0.0096, 0.6704], ["O", 0.3976, 0.3647, 0.8583], ["Al", 0.0881, 0.9462, 0.7316], ["Al", 0.8399, 0.3882, 0.7718], ["O", 0.0562, 0.2235, 0.8053], ["O", 0.7448, 0.1048, 0.8064], ["Ga", 0.6523, 0.3771, 0.9177], ["O", 0.1333, 0.6778, 0.915], ["O", 0.8856, 0.2778, 0.7512], ["O", 0.2428, 0.961, 0.7524], ["Al", 0.0049, 0.9525, 0.8896], ["Al", 0.259, 0.9046, 0.8258], ["O", 0.8642, 0.1921, 0.9629], ["Al", 0.2323, 0.2619, 0.8763], ["O", 0.3746, 0.5205, 0.7024], ["Al", 0.5229, 0.8577, 0.8501], ["Al", 0.3767, 0.5116, 0.852], ["Al", 0.0449, 0.421, 0.8805], ["Ga", 0.5777, 0.1061, 0.792], ["O", 0.125, 0.8503, 0.8559], ["Al", 0.013, 0.8312, 0.6723], ["O", 0.127, 0.9796, 0.8067], ["O", 0.3662, 0.9003, 0.9095], ["O", 0.0112, 0.9936, 0.6511], ["Al", 0.5507, 0.5542, 0.6902], ["O", 0.3627, 0.6978, 0.7549], ["O", 0.2015, 0.7326, 0.806], ["O", 0.6871, 0.3277, 0.9611], ["Al", 0.2859, 0.1078, 0.7799], ["O", 0.1742, 0.3412, 0.6523], ["Al", 0.2834, 0.7897, 0.942], ["O", 0.4622, 0.9707, 0.6508], ["O", 0.3973, 0.0553, 0.807], ["O", 0.6436, 0.824, 0.7585], ["O", 0.4309, 0.8174, 0.7033], ["O", 0.4461, 0.2218, 0.7547], ["O", 0.474, 0.9845, 0.9612], ["O", 0.5095, 0.5112, 0.6527], ["O", 0.169, 0.847, 0.6498], ["O", 0.8476, 0.4777, 0.9153], ["Al", 0.2401, 0.4997, 0.6731], ["Al", 0.2374, 0.3651, 0.7939], ["Al", 0.9791, 0.6621, 0.9368], ["O", 0.3584, 0.8512, 0.8532], ["Ga", 0.3837, 0.3086, 0.9359], ["O", 0.6936, 0.7017, 0.7112], ["Al", 0.7902, 0.8806, 0.7305], ["O", 0.8546, 0.897, 0.8092], ["Al", 0.8154, 0.1274, 0.8916], ["O", 0.5294, 0.0166, 0.7545], ["O", 0.2062, 0.4226, 0.8718], ["O", 0.2092, 0.239, 0.9158], ["O", 0.817, 0.6592, 0.9612], ["O", 0.8825, 0.0422, 0.7628], ["O", 0.9526, 0.6652, 0.7], ["O", 0.1468, 0.8059, 0.9632], ["O", 0.9941, 0.0243, 0.9631], ["Al", 0.0443, 0.2037, 0.939], ["O", 0.6857, 0.9574, 0.871], ["O", 0.3361, 0.1731, 0.9646], ["Al", 0.6948, 0.7916, 0.8778], ["O", 0.1767, 0.9505, 0.6973], ["O", 0.8593, 0.7014, 0.651], ["O", 0.8587, 0.1459, 0.6541], ["O", 0.7133, 0.9963, 0.7146], ["Al", 0.5083, 0.0669, 0.9248], ["O", 0.0775, 0.5803, 0.8604], ["Al", 0.7921, 0.6083, 0.7209], ["O", 0.4881, 0.502, 0.9665], ["Al", 0.2727, 0.5469, 0.7313], ["O", 0.8635, 0.8261, 0.8647], ["O", 0.5366, 0.8505, 0.8103], ["O", 0.8459, 0.5384, 0.7545], ["Al", 0.8572, 0.8848, 0.9394], ["O", 0.3175, 0.5304, 0.8145], ["O", 0.164, 0.3317, 0.9648], ["Al", 0.6211, 0.2991, 0.6872], ["O", 0.338, 0.6633, 0.6509], ["O", 0.6968, 0.1598, 0.914], ["O", 0.6634, 0.3326, 0.6507], ["O", 0.1312, 0.1143, 0.7568], ["O", 0.5174, 0.6904, 0.8612], ["O", 0.19, 0.3953, 0.7572], ["Al", 0.5351, 0.367, 0.7808], ["O", 0.9932, 0.2085, 0.7079], ["Al", 0.0085, 0.0385, 0.7894], ["Al", 0.9581, 0.0868, 0.6768], ["Ga", 0.968, 0.5064, 0.689], ["O", 0.6405, 0.8351, 0.652], ["O", 0.628, 0.4497, 0.7054], ["O", 0.4745, 0.1251, 0.6982], ["Ga", 0.3559, 0.7039, 0.7951], ["O", 0.5547, 0.4765, 0.9178], ["O", 0.9049, 0.2574, 0.8601], ["O", 0.9058, 0.8019, 0.7515], ["Al", 0.8231, 0.6609, 0.7801], ["O", 0.0231, 0.5024, 0.6513], ["O", 0.951, 0.4245, 0.8055], ["O", 0.9829, 0.8352, 0.9198], ["O", 0.6657, 0.3061, 0.7894], ["O", 0.9467, 0.9481, 0.7051], ["O", 0.3391, 0.1562, 0.6504], ["Al", 0.4138, 0.0667, 0.7347], ["O", 0.1042, 0.0899, 0.8646], ["O", 0.139, 0.5196, 0.7041], ["O", 0.4786, 0.2094, 0.9139], ["O", 0.9104, 0.0405, 0.9113], ["O", 0.6941, 0.8164, 0.9646], ["O", 0.7042, 0.7574, 0.9148], ["Al", 0.9742, 0.8517, 0.8328], ["Al", 0.9129, 0.2493, 0.8206], ["Al", 0.4876, 0.8313, 0.6671], ["O", 0.9829, 0.5043, 0.963], ["Al", 0.8168, 0.1872, 0.715], ["O", 0.3519, 0.2936, 0.7959], ["Al", 0.629, 0.6284, 0.9438], ["Al", 0.857, 0.3368, 0.9415], ["Al", 0.5324, 0.8674, 0.7357], ["Al", 0.0345, 0.6003, 0.8231], ["Al", 0.0289, 0.2206, 0.7474]]}, "definitions": "The barrier for holes is the channel's valence edge less the insulator's, and that for electrons is the insulator's conduction edge less the channel's. By our own rule, the glass's valence edge passes over one filled level for every 20 anions, which in oxides usually puts it 0.2 to 0.7 eV under the highest, and with nitrogen can put it further. Its conduction edge passes over up to as many empty levels that are spread over fewer than ten atoms.", "notes_on_the_results": {"known_limit": "Against 12 measured cases on GaN and SiC, ten of this method's conduction edges were within about 0.8 eV, as often high as low. MgO's was about 3 eV too low, and that of an oxide of Al and Ti 1.5 eV too high. So a change in the barrier for electrons between insulators was no better than predicting none. "}, "run_times": ["r²SCAN and HSE06 on the channel's crystal (8 atoms): 8 s on 16 vCPUs (Intel Xeon).", "melt, quench and vibrations of the glass with PET-MAD, 6 runs (125 atoms): 2,882 to 3,469 s each on 4 vCPUs (AMD EPYC).", "r²SCAN relaxation of the glass in the DFT code, 6 runs (125 atoms): 82 to 259 s each on 16 vCPUs (AMD EPYC).", "levels of the glass in the DFT code, once with HSE06 and twice with dielectric-dependent PBE0, 6 runs (125 atoms): 186 to 327 s each on 16 vCPUs (AMD EPYC).", "melt and quench of the insulator on the channel with PET-MAD, 10 runs (295 atoms): 742 to 1,776 s each on 16 vCPUs (AMD EPYC, Intel Xeon).", "r²SCAN relaxation of the stack in the DFT code, 10 runs (391 atoms): 136 to 363 s each on 16 vCPUs (AMD EPYC, Intel Xeon)."]}